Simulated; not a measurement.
{"formula": "Ti4MoFe3", "space_group": "P4/mmm", "property": "plasma frequency and Fermi velocity", "method": {"name": "r²SCAN", "program": "The DFT code and BoltzTraP2 26.3.1", "known_error": "In our tests on 28 metals, its plasma frequencies missed the measured ones by 13% in the median and were mostly too high, most of all in the magnets Fe and FeSn, at 1.7 and 2.6 times the measured."}, "notes": ["BoltzTraP2 interpolated the bands from 3168 irreducible k-points. The sums over the Fermi surface are at 300 K, without spin–orbit coupling. The plasma frequency is Drude's, unscreened. All electrons are taken to have one mean free path λ, which isn't calculated. Correlations that make electrons heavier are left out.", "The remaining notes are on the crystal's structure and ground state.", "r²SCAN puts the magnetic metals Cr, Fe and Co too low in energy beside many of their compounds, so one that has been made can seem unstable, most of all where that element is among its competing phases."], "structure": {"cell": {"a": 2.977, "c": 12.161}, "sites": [["Ti", "2g", 0, 0, 0.1385], ["Ti", "2g", 0, 0, 0.3796], ["Mo", "1c", 0.5, 0.5, 0], ["Fe", "1d", 0.5, 0.5, 0.5], ["Fe", "2h", 0.5, 0.5, 0.2605]], "relaxed_in": "r²SCAN", "starting_structure": "a calculated one from the Alexandria database"}, "values": {"plasma_frequency_eV": 4.42, "rms_fermi_velocity_1e5_m_per_s": 4.56, "resistivity_times_mean_free_path_1e-16_ohm_m2": 12.1, "lowest_plasma_frequency_eV": 2.86, "highest_plasma_frequency_eV": 5.03, "resistivity_times_mean_free_path_along_best_axis_1e-16_ohm_m2": 9.25, "resistivity_times_mean_free_path_along_worst_axis_1e-16_ohm_m2": 31.3}, "ground_state": {"method": "r²SCAN", "program": "dft", "energy_above_hull_meV_per_atom": 55, "magnetic_order": "none"}, "notes_on_the_results": {"notes": ["The plasma frequency is 5.03 eV in the ab plane and 2.86 along c, with a root mean square of 4.42. On their own k-mesh, these sums have 0.49 states per eV and atom at the Fermi level.", "The resistivity times λ is 9.25 × 10⁻¹⁶ Ω m² in the ab plane and 31.3 along c, with a harmonic mean of 12.1."]}, "run_times": {"this_property": ["r²SCAN single point with band energies, 2 runs (8 atoms, 392 k-points): 13 s (bands at 84 k-points) and 19 s (bands at 198 k-points) on 4 vCPUs (AMD EPYC).", "r²SCAN single point with band energies, 9 runs (8 atoms, 392 k-points): from 7 s (bands at 320 k-points) to 18 s (bands at 1,056 k-points) on 16 vCPUs (AMD EPYC), summing to 1.7 min.", "BoltzTraP2, band interpolation and Boltzmann transport, 4 runs (8 atoms, 7 bands): from 5 s (84 irreducible k-points) to 11 s (1,200 irreducible k-points) on 4 vCPUs (AMD EPYC), summing to 27 s.", "BoltzTraP2, band interpolation and Boltzmann transport (8 atoms, 7 bands, 3,168 irreducible k-points): 54 s on 32 vCPUs (AMD EPYC).", "Together these used 60 vCPU-minutes."]}}